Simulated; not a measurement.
{"formula": "TaTe2Cl2", "space_group": "C2/m", "property": "refractive index and optical absorption", "method": {"name": "r²SCAN+rVV10 by independent particles, moved to HSE06's gap, without excitons, local fields, phonons or spin–orbit coupling", "program": "dft", "known_error": "In our tests on 54 crystals with direct gaps over 1.2 eV, it missed the refractive index measured below the gap by 3% on average, while Abbe numbers were about a quarter too high, and absorption near the edge was often only half the measured."}, "notes": ["The onsets share the error of HSE06's gap. We have no test on such crystals, and in our tests on other compounds of early transition metals HSE06 was usually wider than the measured gap, mostly an edge of absorption, by 0.4 to 1.0 eV.", "Coordinates of k are in the reciprocal axes of the conventional cell."], "caution": "Some of these results are doubtful; see the notes after them.", "values": {"refractive_index_at_long_wavelengths": 3.23, "electronic_permittivity": 10.5, "refractive_index_at_589_nm": 3.33, "refractive_index_at_589_nm_by_polarisation": {"at 54° from a": 2.85, "along b": 3.32, "at 31° from c": 3.75}, "birefringence_at_long_wavelengths": 0.955, "birefringence_at_589_nm": 0.9, "abbe_number": null, "onset_of_direct_absorption_at_1_per_μm_eV": 0.61, "onset_above_band_gap_eV": 0.05, "onset_of_direct_absorption_at_10_per_μm_eV": 2.26, "direct_absorption_at_589_nm_per_μm": 1.9, "efficiency_of_an_ideal_solar_cell_0.5_μm_thick_by_direct_absorption_percent": 16.4}, "structure": {"cell": {"a": 6.403, "b": 11.956, "c": 7.902, "beta": 113.54}, "sites": [["Ta", "4g", 0, 0.1298, 0], ["Te", "4i", 0.124, 0, 0.3262], ["Te", "4i", 0.4042, 0, 0.1514], ["Cl", "8j", 0.2172, 0.217, 0.8073]], "relaxed_in": "r²SCAN+rVV10", "starting_structure": "a guess, made by putting other elements into a structure that a learned potential had relaxed, and scaling its cell"}, "ground_state": {"method": "r²SCAN+rVV10", "program": "dft", "energy_above_hull_meV_per_atom": 121, "magnetic_order": "none"}, "notes_on_the_results": {"notes": ["Every transition is moved up by 0.45 eV, which makes the least direct gap 0.61 eV, as in HSE06. The band gap in HSE06 is 0.56 eV, and without phonons nothing is absorbed between the two.", "The transition across r²SCAN+rVV10's least direct gap, at a point near k = (0.23, 0.96, 0.3), is weak: its Kane energy 2|p|²/m is 0.13 eV, as a mean over polarisations. The first transition at that point whose mean Kane energy is 1 eV or more lies 1.98 eV higher.", "Some polarisation reaches 1 per μm at 0.61 eV, and at 0.74 eV all of them do, a spread of 0.13 eV. The first polarisation lies perpendicular to the bc plane and the last along b, 90° apart.", "Up to 8 eV, the mean ε₂, smoothed by 0.1 eV, has peaks of 4.6 at 1.0 eV, 13 at 3.3 eV and 5.3 at 7.5 eV.", "Light of 589 nm lies above the direct gap, so the index there is the real part of a complex one, which we haven't tested and which can change fast with the wavelength. The mean index rises by 0.4530 from 656 to 486 nm, for an Abbe number of 5.2, which doesn't count, since the crystal absorbs at or near those wavelengths.", "Sunlight (AM1.5G) offers 64.2 mA/cm² above the band gap of 0.56 eV, of which a film 500 nm thick on a mirror, with no reflection at its front, absorbs 60.3 by direct transitions. With only the radiative loss of a perfect absorber with that gap, a film's efficiency would be 16.4%. That is as uncertain as the absorption near the edge.", "The shift exceeds the gap that it corrects, so the strength of the absorption near the edge is uncertain. Local fields would lower the index and the absorption most for light polarised perpendicular to its layers. In our tests on four layered semiconductors, that index less the one within the layers was 0.2 to 0.6 too high, so a large birefringence may be half the real one, and a small one many times too small or of the wrong sign. If p, d or f levels of Te form a band edge, spin–orbit coupling mixes them, which can brighten a weak or forbidden transition, though not one that parity forbids, and can shrink the spread between polarisations.", "Where absorption is strong near so narrow a direct gap, a small error in that gap changes the index greatly, even at long wavelengths. So the index, the permittivity and any birefringence may be far off.", "The remaining notes are on the crystal's structure and ground state.", "In r²SCAN+rVV10, a gap as narrow as this crystal's is often half the real one, or less."]}, "run_times": {"this_property": ["HSE06 single point with band energies, 3 runs (10 atoms, 80 k-points): from 32 s (bands at 7 k-points) to 63 s (bands at 16 k-points) on 16 vCPUs (Intel Xeon), summing to 2.4 min.", "HSE06 single point (10 atoms, 80 k-points): 30 s on 16 vCPUs (AMD EPYC).", "r²SCAN+rVV10 single point with independent-particle optics (10 atoms, 180 k-points, 119 bands, k·p interpolation between the k-points): 40 s on 16 vCPUs (Intel Xeon).", "r²SCAN+rVV10 single point with independent-particle optics (10 atoms, 180 k-points, 1 k-point for the optics, 24 empty bands): 19 s on 16 vCPUs (Intel Xeon).", "Together these used 63 vCPU-minutes."]}}